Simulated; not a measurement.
{"series": "The Mo–Si system", "what_changes": "the share of Si, and with it the structure", "about": "These values are gathered from the members' own records, and the series may have further members that aren't given here. A pair of members is compared in the methods that have both. The methods disagree on it if two put it in opposite orders, each by more than any stated margin, and it's otherwise too close to tell if one is within that margin. Signs are counted likewise. A percentage is null where the mean size is within the margin. Agreement between methods doesn't show that they're right.", "quantities": [{"quantity": "the mean ρλ at 295 K, in 1e-16 Ω m²", "methods_and_checks": ["Plane-wave PAW DFT in our DFT code, on perfect crystals, each at its functional's own 0 K lattice."], "members": [{"member": "Cu (fcc), as the reference", "r²SCAN": 6.57, "PBEsol": 6.52, "RPBE": 6.92, "r²SCAN with spin–orbit coupling": 6.58, "LAK": 6.59, "TASK": 6.57, "HSE06": 6.58, "r²SCAN in VASP": 6.57}, {"member": "Mo (bcc)", "r²SCAN": 6.23, "PBEsol": 5.86, "RPBE": 6.2, "r²SCAN with spin–orbit coupling": 6.31, "LAK": 6.46, "TASK": 6.12, "HSE06": 6.77, "r²SCAN in VASP": 6.31}, {"member": "Mo3Si (A15)", "note": "In HSE06 the program warned of a possible lower state, with a gap or unpaired spins, though true metals can get that warning too. A search of the primitive cell found none.", "r²SCAN": 9.61, "PBEsol": 9.61, "RPBE": 9.81, "r²SCAN with spin–orbit coupling": 9.71, "LAK": 9.52, "TASK": 9.59, "HSE06": 9.63}, {"member": "Mo5Si3 (W5Si3 type)", "note": "In HSE06 the program warned of a possible lower state, with a gap or unpaired spins, though true metals can get that warning too. A search of the primitive cell found none.", "r²SCAN": 15.9, "PBEsol": 15.5, "RPBE": 16.1, "r²SCAN with spin–orbit coupling": 16.2, "LAK": 16.2, "TASK": 16.1, "HSE06": 17.2}, {"member": "MoSi2 (C11b)", "r²SCAN": 58.9, "PBEsol": 51.3, "RPBE": 55.1, "r²SCAN with spin–orbit coupling": 59.1, "LAK": 66.2, "TASK": 61.1, "HSE06": 72.7, "r²SCAN in VASP": 59.3}, {"member": "MoSi2 (C40)", "note": "In r²SCAN it has a gap, of 0.16 eV on its k-mesh, so no Fermi surface or metallic resistivity was calculated."}], "agreement": {"margin": 0.05, "PBEsol against r²SCAN": {"on_each_member's_sign": {"agree": 5, "disagree": 0}, "on_each_pair's_order": {"agree": 10, "disagree": 0}, "mean_difference": -1.68, "mean_absolute_difference_as_percent_of_the_mean_size": 8.7, "mean_absolute_difference_in_changes_between_members_as_percent_of_their_mean_size": 13.6}, "RPBE against r²SCAN": {"on_each_member's_sign": {"agree": 5, "disagree": 0}, "on_each_pair's_order": {"agree": 10, "disagree": 0}, "mean_difference": -0.616, "mean_absolute_difference_as_percent_of_the_mean_size": 4.7, "mean_absolute_difference_in_changes_between_members_as_percent_of_their_mean_size": 7.4}, "r²SCAN with spin–orbit coupling against r²SCAN": {"on_each_member's_sign": {"agree": 5, "disagree": 0}, "on_each_pair's_order": {"agree": 10, "disagree": 0}, "mean_difference": 0.138, "mean_absolute_difference_as_percent_of_the_mean_size": 0.7, "mean_absolute_difference_in_changes_between_members_as_percent_of_their_mean_size": 0.6}, "LAK against r²SCAN": {"on_each_member's_sign": {"agree": 5, "disagree": 0}, "on_each_pair's_order": {"agree": 10, "disagree": 0}, "mean_difference": 1.55, "mean_absolute_difference_as_percent_of_the_mean_size": 8.2, "mean_absolute_difference_in_changes_between_members_as_percent_of_their_mean_size": 13.1}, "TASK against r²SCAN": {"on_each_member's_sign": {"agree": 5, "disagree": 0}, "on_each_pair's_order": {"agree": 10, "disagree": 0}, "mean_difference": 0.454, "mean_absolute_difference_as_percent_of_the_mean_size": 2.6, "mean_absolute_difference_in_changes_between_members_as_percent_of_their_mean_size": 4.2}, "HSE06 against r²SCAN": {"on_each_member's_sign": {"agree": 5, "disagree": 0}, "on_each_pair's_order": {"agree": 9, "disagree": 1}, "mean_difference": 3.13, "mean_absolute_difference_as_percent_of_the_mean_size": 16.1, "mean_absolute_difference_in_changes_between_members_as_percent_of_their_mean_size": 25.2}, "r²SCAN in VASP against r²SCAN": {"on_each_member's_sign": {"agree": 3, "disagree": 0}, "on_each_pair's_order": {"agree": 3, "disagree": 0}, "mean_difference": 0.16, "mean_absolute_difference_as_percent_of_the_mean_size": 0.7, "mean_absolute_difference_in_changes_between_members_as_percent_of_their_mean_size": 0.8}}}, {"quantity": "the bulk's mean phonon-limited resistivity at 295 K, in µΩ cm", "methods_and_checks": [{"for": ["Cu (fcc), as the reference", "Mo (bcc)"], "about": "Plane-wave PAW DFT in our DFT code, on perfect crystals, each at its functional's own 0 K lattice. The linearised Boltzmann equation was solved with harmonic phonons and their couplings from density-functional perturbation theory. It leaves out thermal expansion, anharmonicity, defects, and scattering by other electrons or by spins. A mean resistivity is that of the mean conductivity. A mean free path is the Fermi surface's ρλ over the resistivity, unless it's weighted by the current. This method passed its lab check on elemental metals. At room temperature the main method differed from the measured phonon-limited resistivities of 7 nonmagnetic cubic metals by 8% on average (6 too low), and gave no value for one hexagonal one. In the one magnet, whose scattering by spins it leaves out, it was 55% too low. It differed from less certain values for Ru by 13% on average (all too low)."}, {"for": ["Mo3Si (A15)", "Mo5Si3 (W5Si3 type)", "MoSi2 (C11b)"], "about": "Plane-wave PAW DFT in our DFT code, on perfect crystals, each at its functional's own 0 K lattice. The linearised Boltzmann equation was solved with harmonic phonons and their couplings from density-functional perturbation theory. It leaves out thermal expansion, anharmonicity, defects, and scattering by other electrons or by spins. A mean resistivity is that of the mean conductivity. A mean free path is the Fermi surface's ρλ over the resistivity, unless it's weighted by the current. This method missed its lab check. At room temperature the main method differed from the measured phonon-limited resistivities of 10 compounds by a factor of 1.6 on average (7 too low). Studies of one compound can differ by 70%. It differed from 16 less certain values, most of which include defects' resistance, by a factor of 1.9 on average (15 too low)."}], "members": [{"member": "Cu (fcc), as the reference", "r²SCAN": 1.66, "PBEsol": 1.62, "RPBE": 1.87}, {"member": "Mo (bcc)", "r²SCAN": 5.29, "PBEsol": 5.18, "RPBE": 5.8, "r²SCAN with spin–orbit coupling": 5.36}, {"member": "Mo3Si (A15)", "r²SCAN": 13.0, "PBEsol": 12.5, "RPBE": 14.3, "r²SCAN with spin–orbit coupling": 13.2}, {"member": "Mo5Si3 (W5Si3 type)", "r²SCAN": 42.1, "PBEsol": 43.5, "RPBE": 47.8, "r²SCAN with spin–orbit coupling": 43.8}, {"member": "MoSi2 (C11b)", "r²SCAN": 15.6, "PBEsol": 15.3, "RPBE": 17.2, "r²SCAN with spin–orbit coupling": 15.7}], "agreement": {"margin": 0.05, "PBEsol against r²SCAN": {"on_each_member's_sign": {"agree": 5, "disagree": 0}, "on_each_pair's_order": {"agree": 10, "disagree": 0}, "mean_difference": 0.09, "mean_absolute_difference_as_percent_of_the_mean_size": 3.0, "mean_absolute_difference_in_changes_between_members_as_percent_of_their_mean_size": 4.5}, "RPBE against r²SCAN": {"on_each_member's_sign": {"agree": 5, "disagree": 0}, "on_each_pair's_order": {"agree": 10, "disagree": 0}, "mean_difference": 1.86, "mean_absolute_difference_as_percent_of_the_mean_size": 12.0, "mean_absolute_difference_in_changes_between_members_as_percent_of_their_mean_size": 13.2}, "r²SCAN with spin–orbit coupling against r²SCAN": {"on_each_member's_sign": {"agree": 4, "disagree": 0}, "on_each_pair's_order": {"agree": 6, "disagree": 0}, "mean_difference": 0.517, "mean_absolute_difference_as_percent_of_the_mean_size": 2.7, "mean_absolute_difference_in_changes_between_members_as_percent_of_their_mean_size": 4.4}}}, {"quantity": "the mean resistivity of a 10 nm square line with diffuse walls at 295 K, in µΩ cm", "methods_and_checks": ["Plane-wave PAW DFT in our DFT code, on perfect crystals, each at its functional's own 0 K lattice. Each film or square line is a flawless single crystal at 295 K, with the bulk's bands, and with walls that are assumed to scatter every electron diffusely. Grain boundaries, liners, surface states and confinement are left out, so the narrowest widths only show that model's limit. It's solved in the relaxation-time approximation, in which each state takes the transport time of the nearest patch of the Fermi surface in the bulk's full Boltzmann solution for scattering by phonons. A mean is over 192 evenly spread orientations, as for long grains in series. This model passed its lab check on elemental metals' films. With diffuse faces the main method differed from 16 measured rises in resistivity of thin single-crystal films, of 6 elemental metals and nearly all from one laboratory, by 39% on average (12 too low), where our limit for passing is 50%, and gave about half of the one magnet's. It differed from 12 less certain values by a factor of 1.5 on average. An earlier study of this model missed a stricter limit on more films. Lines are unchecked. No compound has a firm check."], "members": [{"member": "Cu (fcc), as the reference", "r²SCAN": 8.12, "PBEsol": 8.03, "RPBE": 8.68}, {"member": "Mo (bcc)", "r²SCAN": 11.5, "PBEsol": 11.0, "RPBE": 12.0, "r²SCAN with spin–orbit coupling": 11.7}, {"member": "Mo3Si (A15)", "r²SCAN": 21.9, "PBEsol": 21.4, "RPBE": 23.4, "r²SCAN with spin–orbit coupling": 22.2}, {"member": "Mo5Si3 (W5Si3 type)", "r²SCAN": 57.4, "PBEsol": 58.4, "RPBE": 63.3, "r²SCAN with spin–orbit coupling": 59.3}, {"member": "MoSi2 (C11b)", "r²SCAN": 77.7, "PBEsol": 70.2, "RPBE": 75.9, "r²SCAN with spin–orbit coupling": 78.0}], "agreement": {"margin": 0.2, "PBEsol against r²SCAN": {"on_each_member's_sign": {"agree": 5, "disagree": 0}, "on_each_pair's_order": {"agree": 10, "disagree": 0}, "mean_difference": -1.52, "mean_absolute_difference_as_percent_of_the_mean_size": 5.4, "mean_absolute_difference_in_changes_between_members_as_percent_of_their_mean_size": 9.4}, "RPBE against r²SCAN": {"on_each_member's_sign": {"agree": 5, "disagree": 0}, "on_each_pair's_order": {"agree": 10, "disagree": 0}, "mean_difference": 1.33, "mean_absolute_difference_as_percent_of_the_mean_size": 5.8, "mean_absolute_difference_in_changes_between_members_as_percent_of_their_mean_size": 8.9}, "r²SCAN with spin–orbit coupling against r²SCAN": {"on_each_member's_sign": {"agree": 4, "disagree": 0}, "on_each_pair's_order": {"agree": 6, "disagree": 0}, "mean_difference": 0.675, "mean_absolute_difference_as_percent_of_the_mean_size": 1.6, "mean_absolute_difference_in_changes_between_members_as_percent_of_their_mean_size": 2.2}}}]}